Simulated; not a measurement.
{"subject": "Diffusion of one W adatom on Mo(110) with Pb in a quarter of its top layer", "series": ["Adatoms on Mo(110) with Pb in a quarter of its top layer, in which the adatom changes", "W adatoms on Mo(110), with a solute in a quarter of its top layer, in which the solute changes"], "substrate": "The cell has Mo₆₀Pb₄ and one adatom, in 10.89 × 10.89 Å at 109°, and is 22.2 Å high. It was cut from the bcc crystal (a = 3.143 Å in r²SCAN+rVV10), with close-packed rows along x, and its lowest 32 atoms are held. The added element's arrangement is a chosen model, p(2×2), and wasn't compared with others, such as mixed, clustered or misfitted ones. The clean slab was relaxed in each semilocal method, also from one random shake, which found nothing lower by over 0.02 eV. No other reconstruction was tried, whatever the real face does.", "method": {"r²SCAN+rVV10": "Plane-wave PAW in the DFT code, with a cutoff of 450 eV (the middle of a smooth one), 3 × 3 k-points centred on Γ, Gaussian smearing of 0.15 eV extrapolated to zero, and a dipole correction. Spin is collinear, with a free moment. Each site and saddle is converged to 0.03 eV/Å on DFT's own forces, and each saddle's DFT curvature along its path is negative or nearly zero, unless a doubt says otherwise. Forces had an SCF tolerance of 1e-6 eV an atom, which is looser than the default. Each energy had the default, and the program's search for lower electronic states.", "PBEsol": "Converged in the same way at its own lattice constant (-0.4%), with a cutoff of 420 eV. Its points began at r²SCAN+rVV10's, and it had no search of its own for other sites or paths.", "RPBE": "Converged in the same way at its own lattice constant (+1.0%), with a cutoff of 420 eV. Its points began at r²SCAN+rVV10's, and it had no search of its own for other sites or paths.", "search": "The learned potential PET-MAD-S v1.6.0 and then PET-OMAD-S v1.0.0, corrected to this case's 34 r²SCAN+rVV10 points, proposed the structures. From 14 unlike places it found 2 sites and traced 4 paths between sites, and 2 exchanges with one surface atom, of which DFT followed the lowest if it came within about 0.6 eV of the hops. Every energy here is DFT's, but which sites a saddle joins, and the stability of each point in other directions, rest on that corrected potential.", "left_out": "The energies have no zero-point or thermal part, and no spin–orbit coupling. The cell is neutral, and the surface has no defects but those named."}, "known_errors": ["No measurement on a strained, capped, alloyed or partly covered metal was compared. Against 87 measured barriers on flat faces, mostly of metals, r²SCAN+rVV10's median error is 26% (0.08 eV), more often too high than too low, which misses our mark of 20%. Between cases that share an adatom or a substrate and differ by over 0.1 eV, it has the right order in 169 of 186 pairs, with a mean error of 47% of the mean difference. The measurements have errors too, and those of different laboratories sometimes differ severalfold. On the 67 that all three have, the median errors are 25% in r²SCAN+rVV10, 26% in PBEsol and 19% in RPBE.", "Against 26 measured adsorption energies of metal atoms, nearly all on metals, r²SCAN+rVV10's median error is 26% (0.53 eV; always guessing the measured median gives 15%), and it binds too strongly in 21. That misses our mark of 10%.", "A harder search from other starts, begun on another potential, was made for 24 random cases of this sort. It changed none of 31 barriers by over 0.03 eV, and 2 more had a value in only one of the searches. Rearranged structures are only met by chance, and it met one over 0.1 eV below the usual search's lowest in 1 of those cases. In one its lowest site was 1.6 eV (20%) higher.", "In 15 random cases on flat metals, two more layers with a finer k-mesh and more vacuum changed barriers by a mean of 0.01 eV (2% of their mean size) and at most 0.03 eV, and adsorption energies by a mean of 0.04 eV (1% or less of their mean size) and at most 0.14 eV. In 1 case the larger cell gave no barrier. In one more the two cells' lowest sites were unlike structures, 2.8 eV apart.", "In 11 random cases on flat metals, a wider cell changed barriers by a mean of 0.01 eV (3% of their mean size) and at most 0.07 eV, and adsorption energies by a mean of 0.04 eV (1% of their mean size) and at most 0.11 eV. In one more the two cells' lowest sites were unlike structures, 1.1 eV apart."], "meanings": "An adsorption energy is from the clean slab and the free atom, and is negative where the atom binds. A barrier for hopping is the highest saddle on the lowest route that was found from the adatom's lowest site to a copy of it, less that site's energy. A structure counts as rearranged, and not as a site, if an atom of the slab has left its place, or if the adatom lies over 2 Å below where it would touch the slab from above (by covalent radii). In an exchange the adatom takes a surface atom's place, and that atom becomes the adatom. Its barrier also counts from the lowest site.", "doubts": ["Some of these results are doubtful; see the notes after them."], "energies_eV": {"barrier for hopping, in the easiest direction": {"r²SCAN+rVV10": 1.93, "PBEsol": 1.91, "RPBE": 1.771}, "barrier for exchange with a surface atom": {"r²SCAN+rVV10": 1.666, "PBEsol": 1.721, "RPBE": 1.457}, "adsorption energy": {"r²SCAN+rVV10": -5.543, "PBEsol": -6.47, "RPBE": -5.232}, "energy after an exchange, from the adatom's lowest site": {"r²SCAN+rVV10": -2.642}, "adsorption energy in the rearranged structure": {"r²SCAN+rVV10": -8.38}}, "agreement_between_methods": ["The barrier for hopping spans 0.159 eV among these 3 methods, or 9% of their mean size.", "The adsorption energy spans 1.238 eV among these 3 methods, or 22% of their mean size.", "Of the easiest hop and exchange, exchange is lower in r²SCAN+rVV10, PBEsol and RPBE.", "They agree on the sign of each energy that more than one of them gives."], "rates_per_second": {"about": "At 25, 100, 250 and 400 °C, for crossing one copy of that saddle from the site that its barrier counts from, by transition-state theory with no tunnelling or recrossing. Every method takes r²SCAN+rVV10's prefactors, which treat the adatom alone, on a held slab, as a quantum harmonic oscillator. The prefactors haven't been checked against measurements, and an error of 0.1 eV in a barrier changes a rate 49-fold at 25 °C and 5.6-fold at 400 °C.", "hopping, in the easiest direction": {"prefactor": "3.1e12, 3.1e12, 3.1e12, 3.1e12 (from vibrations of 2.6, 2.6 and 5.3 THz at the site, and 2.2 and 5.3 THz across the saddle)", "r²SCAN+rVV10": "7.4e-21, 2.6e-14, 7.9e-7, 1.1e-2", "PBEsol": "1.6e-20, 4.9e-14, 1.2e-6, 1.5e-2", "RPBE": "3.6e-18, 3.7e-12, 2.7e-5, 1.7e-1", "fastest_over_slowest": "4.9e2, 1.4e2, 34, 16"}, "exchange with a surface atom": {"prefactor": "3.1e12, 3.1e12, 3.1e12, 3.1e12 (assumed to be that for hopping in the easiest direction, so these rates may be tenfold off or more)", "r²SCAN+rVV10": "2.1e-16, 9.7e-11, 2.7e-4, 1.0e0", "PBEsol": "2.5e-17, 1.8e-11, 8.1e-5, 4.0e-1", "RPBE": "7.3e-13, 6.5e-8, 2.8e-2, 3.8e1", "fastest_over_slowest": "2.9e4, 3.7e3, 3.5e2, 95"}}, "routes_in_r²SCAN+rVV10": {"barrier for hopping, in the easiest direction": "Routes of this height span the whole plane. On the corrected potential one of them has 2 moves, of 3.4 and 2.1 Å, and advances by (5.5, 0.0) Å.", "barrier for exchange with a surface atom": "On the corrected potential the Pb atom that is pushed out ends 4.9 Å from where the adatom was."}, "sites_and_saddles_in_r²SCAN+rVV10": {"lowest site": {"place": "0.2 Å from a threefold site", "nearest_neighbours_A": "2 Mo at 2.43, 1 Mo at 2.54", "height_over_the_clean_slab's_outermost_atom_A": 1.01, "most_displaced_atom_of_the_slab": "Pb, by 0.27 Å", "adatom's_Bader_charge_e": -0.14, "adatom's_Hirshfeld_moment_muB": 0.0, "change_in_the_work_function_eV": -0.39, "atoms_around_the_adatom_A": "W 0.00 0.00 0.00; Mo 0.47 1.59 -1.78; Mo -1.35 -0.97 -1.78; Mo 1.48 -1.05 -1.78; Pb -2.30 1.63 -0.75; Pb 3.24 1.62 -1.03; Pb -0.45 -3.59 -1.03; Mo -0.45 0.32 -3.94"}, "saddle of the hop": {"energy_over_the_lowest_site_eV": 1.93, "place": "the site atop an atom", "nearest_neighbours_A": "1 Mo at 2.17", "height_over_the_clean_slab's_outermost_atom_A": 1.1, "most_displaced_atom_of_the_slab": "Pb, by 0.38 Å", "adatom's_Bader_charge_e": 0.02, "adatom's_Hirshfeld_moment_muB": 0.44, "cell's_moment_muB": 0.17, "change_in_the_work_function_eV": -0.15, "adatom's_rough_share_of_the_motion_along_the_path": 0.86, "atoms_around_the_adatom_A": "W 0.00 0.00 0.00; Mo 0.00 0.00 -2.17; Pb -2.80 -0.03 -0.74; Pb 2.80 0.02 -0.74; Mo -0.90 2.54 -1.86; Mo 0.90 -2.54 -1.86; Mo -1.80 -2.54 -1.94; Mo 1.80 2.54 -1.94"}, "saddle of the exchange": {"energy_over_the_lowest_site_eV": 1.666, "nearest_neighbours_A": "1 Mo at 2.36, 1 Mo at 2.37", "height_over_the_clean_slab's_outermost_atom_A": 0.86, "most_displaced_atom_of_the_slab": "Pb, by 1.92 Å, with its neighbours 1 Mo at 2.81, 1 Mo at 2.82, 1 W at 2.86 Å", "adatom's_Bader_charge_e": 0.0, "adatom's_Hirshfeld_moment_muB": 0.76, "cell's_moment_muB": 0.66, "change_in_the_work_function_eV": 0.02, "adatom's_rough_share_of_the_motion_along_the_path": 0.55, "atoms_around_the_adatom_A": "W 0.00 0.00 0.00; Mo -1.46 -0.85 -1.65; Mo 0.32 1.66 -1.65; Pb 2.31 -1.62 0.48; Mo -2.42 1.72 -1.60; Mo -0.61 -3.36 -1.63; Mo 2.98 1.71 -1.63; Mo -0.59 0.43 -3.83"}, "end of the exchange": {"energy_over_the_lowest_site_eV": -2.642, "nearest_neighbours_A": "2 Mo at 2.65, 4 Mo at 2.70, 1 Mo at 3.08, 1 Mo at 3.09, 1 Pb at 3.12, 2 Mo at 3.15", "height_over_the_clean_slab's_outermost_atom_A": -0.75, "most_displaced_atom_of_the_slab": "Pb, by 2.63 Å, with its neighbours 2 Mo at 2.86, 1 W at 3.12, 1 Mo at 3.27 Å", "place": "in the place of the atom that it pushed out", "adatom's_Bader_charge_e": -0.11, "adatom's_Hirshfeld_moment_muB": 0.0, "change_in_the_work_function_eV": 0.08, "atoms_around_the_adatom_A": "W 0.00 0.00 0.00; Mo -2.65 -0.02 -0.06; Mo -0.86 2.51 -0.06; Mo 0.90 1.30 -2.19; Mo -0.92 -1.28 -2.19; Mo 0.80 -2.58 -0.05; Mo 2.70 0.10 -0.05; Mo 1.78 -1.26 -2.18; Mo -1.80 1.27 -2.17; Pb 1.73 -1.22 2.30; Mo 1.81 2.58 -0.04; Mo -1.83 -2.57 -0.04"}, "other site 1": {"energy_over_the_lowest_site_eV": 0.442, "nearest_neighbours_A": "1 Mo at 2.42, 2 Mo at 2.49, 1 Pb at 2.75", "height_over_the_clean_slab's_outermost_atom_A": 0.99, "most_displaced_atom_of_the_slab": "Pb, by 1.09 Å, with its neighbours 1 W at 2.75, 1 Mo at 2.86, 1 Mo at 2.88, 1 Mo at 2.89, 2 Mo at 3.08 Å", "adatom's_Bader_charge_e": -0.13, "adatom's_Hirshfeld_moment_muB": 0.0, "change_in_the_work_function_eV": -0.27, "atoms_around_the_adatom_A": "W 0.00 0.00 0.00; Mo -0.91 -1.29 -1.83; Mo -1.07 1.51 -1.66; Mo 1.79 -0.51 -1.66; Pb 1.58 2.23 -0.27; Mo 0.19 0.26 -3.92; Mo -3.53 -1.13 -1.79; Mo 0.11 -3.71 -1.79"}, "rearranged structure": {"energy_over_the_lowest_site_eV": -2.837, "nearest_neighbours_A": "1 Mo at 2.64, 2 Mo at 2.66, 1 Mo at 2.68, 1 Mo at 2.69, 1 Pb at 2.90, 1 Mo at 3.03, 2 Mo at 3.12", "height_over_the_clean_slab's_outermost_atom_A": -0.78, "most_displaced_atom_of_the_slab": "Pb, by 4.19 Å, with its neighbours 1 Mo at 2.84, 1 Mo at 2.89, 1 W at 3.14, 1 Mo at 3.23 Å", "adatom's_Bader_charge_e": -0.08, "adatom's_Hirshfeld_moment_muB": 0.0, "change_in_the_work_function_eV": 0.1, "atoms_around_the_adatom_A": "W 0.00 0.00 0.00; Mo -0.83 -1.29 -2.15; Mo -2.66 -0.05 0.02; Mo 0.96 -2.49 -0.02; Mo 1.03 1.25 -2.14; Mo -0.74 2.59 -0.03; Pb 2.80 -0.04 0.78; Mo -1.71 1.27 -2.15; Mo -1.76 -2.57 0.01; Mo 1.89 -1.29 -2.13; Pb -1.67 1.24 2.35; Mo 1.88 2.59 -0.04"}}, "clean_surface": {"work_function_eV": {"r²SCAN+rVV10": 4.33, "PBEsol": 4.31, "RPBE": 4.03}}, "free_atom": {"moment_muB": {"r²SCAN+rVV10": 6.0, "PBEsol": 6.0, "RPBE": 6.0}, "note": "Each is that method's lowest state, while the real atom has 4 unpaired electrons (by ASE's table)."}, "notes_on_the_results": {"doubts": ["The search met a structure in which the atom has gone beneath the surface, or displaced or reacted with its atoms, and which is 2.84 eV lower in r²SCAN+rVV10. So any barriers are those of a metastable adatom, and the barrier to that structure, which wasn't calculated, may be lower."]}, "run_times": ["r²SCAN+rVV10 relaxation of a bulk metal in the DFT code (1 atoms): 9 s on 8 vCPUs (AMD EPYC).", "r²SCAN+rVV10 relaxation of a clean slab (64 atoms): 593 s on 16 vCPUs (AMD EPYC).", "search for sites and paths on the learned potential PET-MAD-S v1.6.0 (65 atoms): 342 s on 8 vCPUs (AMD EPYC).", "r²SCAN+rVV10 single points that steer the search in the DFT code, 8 runs (65 atoms): 16 to 19 s each on one H100.", "search for sites and paths on the learned potential PET-OMAD-S v1.0.0, corrected to the DFT points so far, 3 runs (65 atoms): 160 to 385 s each on 8 vCPUs (AMD EPYC, Intel Xeon).", "r²SCAN+rVV10 points that settle a minimum, and its search for lower states, in the DFT code, 4 runs (65 atoms): 37 to 40 s each on one H100.", "r²SCAN+rVV10 points that settle a saddle, and its search for lower states, in the DFT code, 2 runs (65 atoms): 44 to 48 s each on one H100.", "r²SCAN+rVV10 single point of a clean slab, with the search for lower states, in the DFT code (64 atoms): 1,400 s on 16 vCPUs (Intel Xeon).", "r²SCAN+rVV10 states of a free atom in the DFT code (1 atoms): 31 s on 8 vCPUs (AMD EPYC).", "r²SCAN+rVV10 single points for the adatom's vibrations in the DFT code, 2 runs (65 atoms): 26 to 41 s each on one H100.", "PBEsol relaxation of a bulk metal in the DFT code (1 atoms): 7 s on 8 vCPUs (AMD EPYC).", "PBEsol relaxation of a clean slab, 2 runs (64 atoms): 38 to 457 s each on 16 vCPUs (AMD EPYC).", "PBEsol single point of a clean slab, with the search for lower states, in the DFT code (64 atoms): 176 s on 16 vCPUs (AMD EPYC).", "PBEsol states of a free atom in the DFT code (1 atoms): 13 s on 8 vCPUs (AMD EPYC).", "PBEsol points that settle a minimum, and its search for lower states, in the DFT code (65 atoms): 32 s on one H100.", "PBEsol points that settle a saddle, and its search for lower states, in the DFT code, 2 runs (65 atoms): 36 to 40 s each on one H100.", "RPBE relaxation of a bulk metal in the DFT code (1 atoms): 7 s on 8 vCPUs (AMD EPYC).", "RPBE relaxation of a clean slab, 2 runs (64 atoms): 35 to 549 s each on 16 vCPUs (AMD EPYC, Intel Xeon).", "RPBE single point of a clean slab, with the search for lower states, in the DFT code (64 atoms): 246 s on 16 vCPUs (Intel Xeon).", "RPBE states of a free atom in the DFT code (1 atoms): 13 s on 8 vCPUs (AMD EPYC).", "RPBE points that settle a minimum, and its search for lower states, in the DFT code (65 atoms): 33 s on one H100.", "RPBE points that settle a saddle, and its search for lower states, in the DFT code, 2 runs (65 atoms): 43 to 55 s each on one H100."]}